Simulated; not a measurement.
{"material": "amorphous Sb₁₀Si₇Te₈₃", "family": "chalcogenide glasses", "design": {"Ge": 0, "As": 0, "Sb": 10, "Si": 7, "Ga": 0, "chalcogens": {"Te": 100}}, "nominal_atomic_percent": {"Sb": 10, "Si": 7, "Te": 83.0}, "method": "One small cell of this glass, which a learned potential quenched from the melt. r²SCAN-D3 in the DFT code relaxed the atoms without spin, in a cell whose volume the potential had set, and HSE06 was run on the result. A gap lies between a cell's highest filled and lowest empty levels at Γ. The gap without tail states leaves about four orbitals per hundred atoms out of each band. The formation energy is from the elements' crystals, with no correction. The quench is many orders of magnitude faster than any real melt's, and the glass has no hydrogen or pores, so a deposited film may be denser or lighter. This composition may crystallise or unmix when it is really melted. In tests r²SCAN-D3 lowered the potential's resting cells by 20 to 75 meV/atom, so the potential's structures are approximate. No glass with Sb and without Ge was compared with measurements. In such selenides this potential has given Sb four Se at 2.72 Å, where measured Ge–Ga–Sb–Se glasses have three at 2.58 Å, so this network may be its artefact.", "check_against_measurements": "None of these values has been checked against measurements.", "atoms_in_the_cell": {"Sb": 8, "Si": 6, "Te": 67}, "shows_crystalline_order": false, "formation_energy_ev_per_atom": 0.076, "r2scan_gap_ev": 0.07, "r2scan_gap_without_tail_states_ev": 0.685, "hse06_gap_ev": 0.161, "hse06_gap_without_tail_states_ev": 0.897, "relaxation": {"converged": true, "steps": 23, "energy_change_ev": -3.535, "largest_force_left_ev_per_angstrom": 0.054}, "structure_from_the_learned_potential": {"cubic_cell_side_angstrom": 14.209, "positions_angstrom": {"Sb": [[11.951, 6.713, 10.984], [9.5, 4.032, 8.709], [12.841, 7.094, 4.018], [7.678, 0.35, 8.609], [13.889, 1.268, 6.637], [9.93, 8.109, 1.323], [3.968, 3.806, 1.165], [4.793, 0.055, 13.657]], "Si": [[0.77, 11.688, 10.314], [1.414, 12.951, 4.958], [7.868, 10.77, 7.346], [2.56, 6.975, 3.776], [4.013, 4.782, 9.507], [2.356, 12.552, 8.789]], "Te": [[8.158, 9.796, 3.114], [6.579, 11.825, 5.423], [12.038, 0.161, 9.388], [4.58, 0.696, 10.63], [9.06, 6.927, 5.809], [7.353, 3.794, 3.262], [13.754, 12.673, 1.668], [3.809, 6.881, 12.7], [7.242, 4.736, 6.945], [6.729, 8.553, 7.806], [4.629, 12.111, 9.824], [2.17, 12.097, 2.705], [10.259, 10.225, 6.658], [12.541, 9.243, 2.227], [1.409, 9.338, 10.97], [12.476, 3.659, 10.217], [10.131, 0.554, 7.194], [7.634, 6.967, 13.773], [4.79, 6.763, 4.929], [13.949, 9.311, 13.31], [4.873, 2.586, 3.556], [11.411, 13.236, 12.529], [11.423, 5.731, 14.138], [2.461, 8.079, 1.48], [2.354, 1.609, 0.359], [12.125, 3.105, 5.064], [5.708, 9.579, 13.34], [9.311, 6.484, 10.092], [7.993, 0.061, 1.8], [10.598, 1.611, 13.331], [8.174, 2.451, 10.605], [1.024, 8.33, 5.205], [5.441, 13.298, 2.193], [5.763, 0.106, 6.34], [8.977, 4.445, 13.644], [6.135, 6.397, 2.485], [2.604, 3.324, 11.08], [12.715, 5.599, 7.142], [4.978, 3.163, 7.793], [2.049, 0.802, 8.644], [11.109, 1.447, 3.087], [13.148, 12.977, 5.392], [13.929, 5.453, 1.952], [13.794, 1.241, 1.734], [1.704, 4.574, 3.706], [6.01, 2.791, 13.69], [8.514, 1.123, 4.445], [1.407, 5.422, 12.427], [7.581, 13.505, 12.734], [9.992, 5.925, 3.365], [4.267, 9.183, 9.001], [10.85, 12.21, 0.858], [12.739, 11.63, 9.165], [5.768, 5.831, 10.96], [12.908, 8.023, 8.579], [2.019, 1.188, 4.95], [0.977, 4.315, 7.483], [8.173, 11.042, 13.848], [0.976, 13.223, 12.309], [3.122, 11.751, 13.335], [8.241, 11.927, 9.581], [2.654, 6.527, 8.308], [2.496, 11.35, 6.599], [4.925, 9.357, 1.862], [13.047, 2.83, 12.794], [11.415, 9.345, 12.245], [10.244, 11.348, 4.107]]}}, "structure_relaxed_by_dft": {"cubic_cell_side_angstrom": 14.209, "positions_angstrom": {"Sb": [[11.95, 6.647, 11.197], [9.733, 3.925, 8.496], [13.059, 6.948, 4.01], [7.19, 0.772, 8.791], [13.652, 1.365, 6.982], [10.018, 8.188, 1.493], [4.371, 3.907, 0.857], [4.46, 0.145, 13.78]], "Si": [[0.763, 11.883, 10.352], [1.097, 12.804, 5.226], [7.875, 10.92, 7.788], [2.837, 6.953, 3.665], [3.898, 4.391, 9.137], [2.531, 12.419, 8.841]], "Te": [[8.227, 9.661, 3.294], [6.17, 11.298, 6.012], [12.345, 0.381, 9.552], [4.685, 0.732, 10.636], [9.525, 6.96, 5.862], [7.473, 4.114, 3.077], [13.598, 13.235, 1.839], [3.776, 6.18, 12.69], [7.538, 4.939, 6.849], [7.052, 8.554, 8.151], [4.721, 11.875, 10.017], [1.636, 12.031, 2.875], [10.223, 10.562, 6.882], [12.518, 9.241, 2.347], [1.252, 9.493, 11.078], [12.688, 3.541, 10.239], [9.589, 0.858, 7.121], [7.357, 6.792, 13.418], [5.044, 7.382, 4.708], [13.828, 9.306, 13.488], [5.053, 2.817, 3.474], [11.187, 13.118, 12.705], [11.476, 5.665, 0.085], [2.403, 7.862, 1.297], [2.356, 2.017, 0.159], [11.949, 3.142, 5.333], [5.247, 9.353, 12.867], [9.482, 6.426, 9.989], [7.897, 13.762, 1.521], [10.71, 1.495, 13.625], [8.431, 2.546, 10.562], [1.181, 8.178, 5.097], [5.268, 13.36, 2.157], [5.758, 14.009, 5.854], [8.893, 4.553, 14.196], [6.286, 6.799, 2.145], [2.335, 3.029, 10.686], [12.551, 5.843, 7.352], [5.273, 3.084, 7.455], [2.984, 0.653, 8.229], [11.256, 1.928, 2.955], [12.853, 13.233, 5.623], [0.07, 5.461, 1.907], [13.914, 1.825, 2.045], [2.311, 4.488, 3.388], [6.374, 2.611, 13.51], [8.027, 1.104, 4.83], [1.287, 5.412, 11.669], [7.382, 13.185, 12.915], [10.138, 5.933, 3.36], [4.752, 9.018, 9.661], [10.59, 11.808, 0.822], [12.777, 11.829, 9.152], [5.601, 5.459, 10.643], [13.494, 7.888, 8.926], [2.024, 0.934, 5.32], [0.854, 4.653, 6.711], [7.755, 10.405, 13.239], [0.698, 13.486, 12.308], [2.73, 12.074, 13.517], [8.276, 12.382, 9.806], [2.723, 6.261, 7.906], [2.237, 11.092, 6.725], [4.806, 9.361, 1.522], [13.107, 2.689, 12.865], [11.365, 9.268, 12.294], [9.937, 11.504, 4.314]]}}, "run_times": ["a learned potential's quench at 0.5 K/ps in LAMMPS, 4 melts to a run, 4 runs (400 atoms): 3,773 to 4,856 s each on 4 vCPUs (AMD EPYC, Intel Xeon).", "a learned potential's quench of 6 small cells in LAMMPS (81 atoms): 217 s on 4 vCPUs (AMD EPYC).", "r²SCAN-D3 relaxation, 6 runs (79 to 81 atoms): 189 to 1,057 s each on 16 vCPUs (AMD EPYC, Intel Xeon).", "r²SCAN-D3 single point, 6 runs (79 to 81 atoms): 9 to 27 s each on 16 vCPUs (AMD EPYC, Intel Xeon).", "HSE06 single point, 6 runs (79 to 81 atoms): 24 to 91 s each on 16 vCPUs (AMD EPYC, Intel Xeon)."]}